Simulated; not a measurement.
{"formula": "Tl2UO2(TeO3)2", "space_group": "P2_1/c", "property": "electric field gradients and quadrupole couplings", "method": {"name": "r²SCAN+rVV10", "program": "dft", "known_error": "In our tests on 74 crystals, 83 quadrupole couplings of various elements lay typically 10% from the measured ones, and within 25% four times in five, though small ones can be far off."}, "notes": ["The gradients are for atoms at rest. Vzz is the tensor's principal value of largest size. A coupling is the size of eQVzz/h, for the isotope's tabulated quadrupole moment Q (Stone, IAEA, INDC(NDS)-0833, 2021). A site's number counts its element's sites in the structure's order. The gradients are calculated with harder PAW data than usual, which can change the gradients at elements other than U by about a tenth.", "Spin–orbit coupling is left out, which can move the gradients at and beside Tl, U and Te. In our tests it moved some heavy elements' by next to nothing, and Bi's in Bi₂Se₃ by over half.", "The remaining notes are on the crystal's structure and ground state.", "Where empty 5f levels set the gap, that in r²SCAN+rVV10 can be far narrower than a hybrid functional's, and we haven't tested it against measurement.", "With spin–orbit coupling a gap in r²SCAN+rVV10 is usually too narrow, so it needn't be nearer the real one than the gap without."], "caution": "Some of these results are doubtful; see the notes after them.", "values": {"sites": {"Tl1": {"Vzz_1e21_V_per_m2": -22.6, "asymmetry": 0.36}, "Tl2": {"Vzz_1e21_V_per_m2": 5.66, "asymmetry": 0.95}, "U": {"Vzz_1e21_V_per_m2": 69.8, "asymmetry": 0.05, "Vzz_axis": "towards a neighbouring O"}, "Te1": {"Vzz_1e21_V_per_m2": -47.4, "asymmetry": 0.3}, "Te2": {"Vzz_1e21_V_per_m2": -52.5, "asymmetry": 0.3}, "O1": {"Vzz_1e21_V_per_m2": 2.1, "asymmetry": 0.02, "isotope": "17O", "quadrupole_coupling_size_MHz": 1.3, "highest_NQR_line_MHz": 0.39}, "O2": {"Vzz_1e21_V_per_m2": 8.79, "asymmetry": 0.04, "isotope": "17O", "quadrupole_coupling_size_MHz": 5.44, "highest_NQR_line_MHz": 1.63}, "O3": {"Vzz_1e21_V_per_m2": 8.77, "asymmetry": 0.13, "isotope": "17O", "quadrupole_coupling_size_MHz": 5.43, "highest_NQR_line_MHz": 1.62}, "O4": {"Vzz_1e21_V_per_m2": 1.78, "asymmetry": 0.22, "isotope": "17O", "quadrupole_coupling_size_MHz": 1.1, "highest_NQR_line_MHz": 0.327}, "O5": {"Vzz_1e21_V_per_m2": 10.0, "asymmetry": 0.2, "isotope": "17O", "quadrupole_coupling_size_MHz": 6.2, "highest_NQR_line_MHz": 1.85}, "O6": {"Vzz_1e21_V_per_m2": 10.9, "asymmetry": 0.04, "isotope": "17O", "quadrupole_coupling_size_MHz": 6.73, "highest_NQR_line_MHz": 2.02}, "O7": {"Vzz_1e21_V_per_m2": 11.2, "asymmetry": 0.08, "isotope": "17O", "quadrupole_coupling_size_MHz": 6.95, "highest_NQR_line_MHz": 2.08}, "O8": {"Vzz_1e21_V_per_m2": 11.3, "asymmetry": 0.13, "isotope": "17O", "quadrupole_coupling_size_MHz": 7.02, "highest_NQR_line_MHz": 2.1}}}, "structure": {"cell": {"a": 5.454, "b": 8.146, "c": 21.181, "beta": 102.82}, "sites": [["Tl", "4e", 0.0789, 0.1718, 0.3523], ["Tl", "4e", 0.2809, 0.6069, 0.5512], ["U", "4e", 0.1027, 0.6792, 0.357], ["Te", "4e", 0.3185, 0.0696, 0.5514], ["Te", "4e", 0.4869, 0.5778, 0.7353], ["O", "4e", 0.0702, 0.1712, 0.7023], ["O", "4e", 0.121, 0.2499, 0.0694], ["O", "4e", 0.1717, 0.5114, 0.6814], ["O", "4e", 0.2768, 0.5335, 0.4178], ["O", "4e", 0.3267, 0.6025, 0.2865], ["O", "4e", 0.3843, 0.62, 0.888], ["O", "4e", 0.3976, 0.156, 0.4772], ["O", "4e", 0.4617, 0.2315, 0.8247]], "relaxed_in": "r²SCAN+rVV10", "starting_structure": "a measured one from the Crystallography Open Database"}, "ground_state": {"method": "r²SCAN+rVV10", "program": "dft", "energy_above_hull_meV_per_atom": 0, "magnetic_order": "none"}, "notes_on_the_results": {"notes": ["Among the atoms of U, Vzz lies along 2 different directions.", "Where the asymmetry is near 1, Vzz's sign and axis say little.", "The remaining notes are on the crystal's structure and ground state.", "The ground state's band edges weren't searched for again with spin–orbit coupling, so its gap with that may be too wide."]}, "run_times": {"this_property": ["r²SCAN+rVV10 single point with electric field gradients (52 atoms, 48 k-points, 800 eV cutoff): 6.8 min on 16 vCPUs (Intel Xeon)."]}}